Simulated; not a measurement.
{"formula": "LiZnAsO4", "space_group": "R3", "property": "electric field gradients and quadrupole couplings", "method": {"name": "r²SCAN", "program": "dft", "known_error": "In our tests on 74 crystals, 83 quadrupole couplings of various elements lay typically 10% from the measured ones, and within 25% four times in five, though small ones can be far off."}, "notes": ["The gradients are for atoms at rest. Vzz is the tensor's principal value of largest size. A coupling is the size of eQVzz/h, for the isotope's tabulated quadrupole moment Q (Stone, IAEA, INDC(NDS)-0833, 2021). A site's number counts its element's sites in the structure's order.", "The remaining notes are on the crystal's structure and ground state.", "The gap in r²SCAN is typically 20 to 30% too narrow, by our tests."], "caution": "Some of these results are doubtful; see the notes after them.", "structure": {"cell": {"a": 14.057, "c": 9.365}, "sites": [["Li", "9b", 0.0174, 0.2081, 0], ["Li", "9b", 0.1422, 0.6886, 0.1654], ["Zn", "9b", 0.0211, 0.2138, 0.331], ["Zn", "9b", 0.1416, 0.686, 0.4968], ["As", "9b", 0.0166, 0.2137, 0.6663], ["As", "9b", 0.1369, 0.6832, 0.8326], ["O", "9b", 0.0054, 0.3277, 0.6658], ["O", "9b", 0.01, 0.6677, 0.8353], ["O", "9b", 0.0801, 0.2072, 0.8155], ["O", "9b", 0.0837, 0.2102, 0.5178], ["O", "9b", 0.1016, 0.2125, 0.1642], ["O", "9b", 0.2052, 0.7486, 0.6825], ["O", "9b", 0.2076, 0.7506, 0.9804], ["O", "9b", 0.2169, 0.1127, 0.6644]], "relaxed_in": "r²SCAN", "starting_structure": "a calculated one from the Materials Project"}, "values": {"sites": {"Li1": {"Vzz_1e21_V_per_m2": -0.047, "asymmetry": 0.78, "isotope": "7Li", "quadrupole_coupling_size_MHz": 0.045, "highest_NQR_line_MHz": 0.025}, "Li2": {"Vzz_1e21_V_per_m2": 0.059, "asymmetry": 0.98, "isotope": "7Li", "quadrupole_coupling_size_MHz": 0.057, "highest_NQR_line_MHz": 0.033}, "Zn1": {"Vzz_1e21_V_per_m2": -2.34, "asymmetry": 0.76, "isotope": "67Zn", "quadrupole_coupling_size_MHz": 6.9, "highest_NQR_line_MHz": 1.9}, "Zn2": {"Vzz_1e21_V_per_m2": -2.12, "asymmetry": 0.78, "isotope": "67Zn", "quadrupole_coupling_size_MHz": 6.27, "highest_NQR_line_MHz": 1.72}, "As1": {"Vzz_1e21_V_per_m2": -1.92, "asymmetry": 0.95, "Vzz_axis": "at 22° to its shortest bond (to O)", "isotope": "75As", "quadrupole_coupling_size_MHz": 14.4, "highest_NQR_line_MHz": 8.23}, "As2": {"Vzz_1e21_V_per_m2": -1.34, "asymmetry": 0.72, "Vzz_axis": "at 13° to its shortest bond (to O)", "isotope": "75As", "quadrupole_coupling_size_MHz": 10.0, "highest_NQR_line_MHz": 5.44}, "O1": {"Vzz_1e21_V_per_m2": 13.2, "asymmetry": 0.41, "isotope": "17O", "quadrupole_coupling_size_MHz": 8.18, "highest_NQR_line_MHz": 2.38}, "O2": {"Vzz_1e21_V_per_m2": 13.3, "asymmetry": 0.4, "isotope": "17O", "quadrupole_coupling_size_MHz": 8.26, "highest_NQR_line_MHz": 2.41}, "O3": {"Vzz_1e21_V_per_m2": 13.3, "asymmetry": 0.35, "isotope": "17O", "quadrupole_coupling_size_MHz": 8.23, "highest_NQR_line_MHz": 2.41}, "O4": {"Vzz_1e21_V_per_m2": 12.8, "asymmetry": 0.48, "isotope": "17O", "quadrupole_coupling_size_MHz": 7.94, "highest_NQR_line_MHz": 2.29}, "O5": {"Vzz_1e21_V_per_m2": 12.7, "asymmetry": 0.48, "isotope": "17O", "quadrupole_coupling_size_MHz": 7.85, "highest_NQR_line_MHz": 2.26}, "O6": {"Vzz_1e21_V_per_m2": 12.9, "asymmetry": 0.45, "isotope": "17O", "quadrupole_coupling_size_MHz": 7.99, "highest_NQR_line_MHz": 2.31}, "O7": {"Vzz_1e21_V_per_m2": 13.5, "asymmetry": 0.36, "isotope": "17O", "quadrupole_coupling_size_MHz": 8.36, "highest_NQR_line_MHz": 2.45}, "O8": {"Vzz_1e21_V_per_m2": 12.6, "asymmetry": 0.45, "isotope": "17O", "quadrupole_coupling_size_MHz": 7.78, "highest_NQR_line_MHz": 2.25}}}, "ground_state": {"method": "r²SCAN", "program": "dft", "energy_above_hull_meV_per_atom": 0, "magnetic_order": "none"}, "notes_on_the_results": {"notes": ["By Löwdin's projections, As1's p orbital along the axis of Vzz holds 0.67 electrons, and the two across it 0.66 each on average; As2's p orbital along the axis of Vzz holds 0.67 electrons, and the two across it 0.66 each on average. These counts move charge from anions to cations, so they compare only between sites with like neighbours, and to about 0.03 electron. In our tests an imbalance of under 0.2 electron followed the gradient poorly.", "Where the asymmetry is near 1, Vzz's sign and axis say little."]}, "run_times": {"this_property": ["r²SCAN single point with electric field gradients (42 atoms, 80 k-points): 25 s on 16 vCPUs (AMD EPYC).", "r²SCAN single point (42 atoms, 80 k-points): 35 s on 16 vCPUs (AMD EPYC).", "Together these used 16 vCPU-minutes."]}}